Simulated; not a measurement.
{"formula": "Ta3As", "space_group": "I-4", "property": "electric field gradients and quadrupole couplings", "method": {"name": "r²SCAN", "program": "dft", "known_error": "In our tests on 74 crystals, 83 quadrupole couplings of various elements lay typically 10% from the measured ones, and within 25% four times in five, though small ones can be far off."}, "notes": ["The gradients are for atoms at rest. Vzz is the tensor's principal value of largest size. A coupling is the size of eQVzz/h, for the isotope's tabulated quadrupole moment Q (Stone, IAEA, INDC(NDS)-0833, 2021). A site's number counts its element's sites in the structure's order.", "Spin–orbit coupling is left out, which can move the gradients at and beside Ta. In our tests it moved some heavy elements' by next to nothing, and Bi's in Bi₂Se₃ by over half."], "caution": "Some of these results are doubtful; see the notes after them.", "values": {"sites": {"Ta1": {"Vzz_1e21_V_per_m2": -21.5, "asymmetry": 0.9, "isotope": "181Ta", "quadrupole_coupling_size_MHz": 1650, "highest_NQR_line_MHz": 323}, "Ta2": {"Vzz_1e21_V_per_m2": 14.5, "asymmetry": 0.37, "isotope": "181Ta", "quadrupole_coupling_size_MHz": 1108, "highest_NQR_line_MHz": 234}, "Ta3": {"Vzz_1e21_V_per_m2": -23.5, "asymmetry": 0.07, "isotope": "181Ta", "quadrupole_coupling_size_MHz": 1801, "highest_NQR_line_MHz": 386}, "As": {"Vzz_1e21_V_per_m2": 6.04, "asymmetry": 0.36, "Vzz_axis": "at 68° to its shortest bond (to Ta)", "isotope": "75As", "quadrupole_coupling_size_MHz": 45.5, "highest_NQR_line_MHz": 23.2}}}, "structure": {"cell": {"a": 10.344, "c": 5.12}, "sites": [["Ta", "8g", 0.0144, 0.1444, 0.2395], ["Ta", "8g", 0.0849, 0.5968, 0.0159], ["Ta", "8g", 0.1904, 0.7159, 0.4965], ["As", "8g", 0.0255, 0.2092, 0.7401]], "relaxed_in": "r²SCAN", "starting_structure": "a calculated one from the Alexandria database"}, "ground_state": {"method": "r²SCAN", "program": "dft", "energy_above_hull_meV_per_atom": 19, "magnetic_order": "none"}, "notes_on_the_results": {"notes": ["By Löwdin's projections, As's p orbital along the axis of Vzz holds 1.20 electrons, and the two across it 1.25 each on average. These counts move charge from anions to cations, so they compare only between sites with like neighbours, and to about 0.03 electron. In our tests an imbalance of under 0.2 electron followed the gradient poorly.", "At Ta1, Ta2 and Ta3, a coarser mesh of k-points may change the gradient by up to a quarter, or by 0.04 × 10²¹ V/m² where it is small.", "Where the asymmetry is near 1, Vzz's sign and axis say little.", "The remaining notes are on the crystal's structure and ground state.", "The crystal lies 19 meV per atom above another structure of this formula, one from the Materials Project in space group P4_2/n."]}, "run_times": {"this_property": ["r²SCAN single point with electric field gradients, 2 runs (16 atoms): 26 s (320 k-points) and 46 s (648 k-points) on 16 vCPUs (Intel Xeon).", "r²SCAN single point (16 atoms, 320 k-points): 47 s on 16 vCPUs (Intel Xeon).", "Together these used 32 vCPU-minutes."]}}